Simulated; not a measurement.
{"formula": "YSc3O6", "space_group": "Ia-3", "property": "point defect", "of": {"defect": "Zr on Sc's site"}, "method": {"name": "HSE06 supercell at one k-point, with the atoms relaxed from where r²SCAN left them after a search in PBEsol, and corrected for its size, with r²SCAN's changes of energy in a larger supercell of 160 atoms", "program": "VASP 6.6.1, with our DFT code for the band gap and the permittivities, and pydefect 0.10.1 for the correction", "known_error": "Twenty donors' levels were 0.13 eV from measured ones on average, but the eight deeper than 0.1 eV were 0.3 off and the worst 1.2; those tests had no larger supercell and no relaxation in the hybrid."}, "notes": ["Where Zr has a partly filled d or f shell, its levels are less sure, since its starting structures and spins come from semilocal functionals, and a hybrid too can misplace such a shell.", "Only the nearest neighbours are listed, so longer bonds may be left out.", "The remaining notes are on the crystal's structure and ground state.", "The gap in r²SCAN is typically 20 to 30% too narrow, by our tests."], "caution": "Some of these results are doubtful; see the notes after them.", "structure": {"cell": {"a": 10.032}, "sites": [["Y", "8a", 0, 0, 0], ["Sc", "24d", 0.2804, 0, 0.25], ["O", "48e", 0.1022, 0.1484, 0.6318]], "relaxed_in": "r²SCAN", "starting_structure": "an ordered model of a disordered alloy, made by putting other elements into a structure from the Materials Project or the Crystallography Open Database and relaxing it with the learned potential PET-OMat"}, "values": {"host_band_gap_eV": 5.43, "stable_charges": null, "transition_levels": [{"charges": "+1/-1", "above_valence_band_eV": null, "below_conduction_band_eV": null}]}, "ground_state": {"method": "r²SCAN", "program": "our DFT code", "energy_above_hull_meV_per_atom": 33, "magnetic_order": "none"}, "notes_on_the_results": {"notes": ["Charges from +1 to −1 were calculated, in a supercell of 80 atoms whose images lie 10.0 Å apart. There, at one mean-value k-point, away from Γ, VASP relaxed 14 defect structures with PBEsol, and then, with r²SCAN, the best at each charge that the defect held. A relaxation stops, often at its first step in the second functional, once it is predicted to gain under 4 meV more in the first or 8 meV in the second, and that gain is counted. One that runs out of steps may have up to 50 meV left. The size correction (after Kumagai and Oba) uses a static permittivity of 17.1.", "VASP then relaxed the perfect cell and three of the defect's structures in HSE06, on the same lattice. The perfect cell's atoms moved by up to 0.01 Å, which gained 0.01 eV, and the defect's structures were given the same moves beforehand. The valence-band top is the perfect cell's highest level, moved by r²SCAN's step from its k-point to the true top. The gap of 5.43 eV is HSE06's by our DFT code on r²SCAN's structure, plus the 0.02 eV by which relaxing widened it at the cell's k-point.", "With r²SCAN, VASP also relaxed the states that are stable or nearly so in a larger supercell, of 160 atoms whose images lie 14.2 Å apart, and corrected them likewise. That changed their energies by +0.02 eV at +1, −0.01 eV at 0 and −0.02 eV at −1. HSE06 wasn't run in that cell, and its energies at those charges are given the same changes.", "As the Fermi level rises through the gap, the defect's charge seems to go from +1 to −1. (+1/−1) isn't settled: at a charge of 0, the study in r²SCAN, with self-interaction taken out, traps its electron, and the hybrid binds it less than that study does, and by under 0.6 eV if at all, starting from a structure from that study. Whatever that state's energy, the charges +1 and −1 cross 5.10 eV above the valence-band top and 0.33 eV below the conduction-band bottom, so the donor level is at least that deep. The charge of −1 may not be stable at all, since the state at a charge of 0 may lie lower.", "Counting from the valence-band top, the study from r²SCAN's energies, in HSE06's gap of 5.41 eV on r²SCAN's structure, has (+1/−1) at 4.98 eV.", "At a charge of +1, it has 6 O at 2.06 to 2.19 Å, where Sc had 6 O at 2.08 to 2.23 Å. At a charge of −1, it has 6 O at 2.06 to 2.38 Å, where Sc had 6 O at 2.08 to 2.23 Å, and lies 0.3 Å off the site.", "The defect's own relaxation in HSE06 gained 0.00 eV at +1 and 0.01 eV at −1.", "These further numbers aren't settled. A state at a charge of 0 isn't counted, since a carrier is bound less than in r²SCAN with its self-interaction taken out. If it is counted, then by HSE06's own states, at +1, 0 and −1, the metastable (+1/0) lies 0.17 eV below the conduction-band bottom.", "HSE06 often makes so wide a gap too narrow, by a few tenths of an eV or, in the widest, by over 2 eV, so levels may lie further from one edge or both than is given, and one just inside the true gap may be missed."]}, "run_times": {"this_property": ["Our DFT code, r²SCAN single point (40 atoms, 3×3×3 k-mesh): 6 s on 16 vCPUs (AMD EPYC).", "Our DFT code, HSE06 single point with band energies (40 atoms, 3×3×3 k-mesh, bands at 4 k-points): 2.9 min on 16 vCPUs (AMD EPYC).", "Our DFT code, r²SCAN single point with band energies (40 atoms, 32 k-points, bands at 4 k-points): 40 s on 4 vCPUs (Intel Xeon Platinum 8259CL).", "Our DFT code, r²SCAN DFPT Γ-point phonons, permittivity and Born charges with their ground state (40 atoms, 3×3×3 k-mesh, further k-points of its own for the field's response): 1.7 min on 16 vCPUs (AMD EPYC).", "pydefect, finite-size charge corrections, 25 runs: 2 to 6 s each on 4 vCPUs (AMD EPYC), summing to 78 s.", "Its runs, timed or not, include those on the perfect crystal, and the semilocal search for the defect's structures."]}}